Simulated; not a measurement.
{"defect": "N in place of O", "place": "0.7 Å into the amorphous SiO₂ from interface 1, the Ga face, (0001), of GaN under SiO₂", "stack": "SiO₂ on the polar faces of GaN", "series": ["N on the O site of amorphous SiO₂ in a stack of SiO₂ on the polar faces of GaN, by its depth at interface 1, the Ga face, (0001), of GaN under SiO₂"], "model": "The clean cell has 266 atoms and is 11.5 × 11.5 Å in the plane. It repeats 12 Å of GaN and 13 Å of amorphous SiO₂, with no vacuum. In the plane the GaN has r²SCAN's lattice constant (a = 3.184 Å). The film is one small, fully bonded network of about 2.3 g/cm³, which stands in for the glass. Interface 1 has 12 Ga–O bonds to the film. Interface 2 has seven N–Si and four N–Ga bonds to the film, with four Ga atoms in the film beside it. Both faces' bonding was chosen by counting electrons, to fill every bond and to offset the crystal's polarisation. The cell has one threefold Ga atom and three threefold O atoms. The cell is one of 48 networks that were annealed by switching bonds under a model of springs, with six H atoms on chosen sorts of site. The learned potential PET-MAD relaxed the lowest, and r²SCAN chose among eight for a low energy, a clean gap, a small field in the channel and a usual density. The cell was aged until 47 anneals and pushes with PET-MAD proposed nothing that r²SCAN put 0.01 eV lower. r²SCAN then relaxed its atoms and its period. A real interface has many local structures, and this is only one.", "method": "Plane-wave PAW DFT in our DFT code, with waves that fade out about a cutoff of 510 eV and end at 561, the one k-point (¼, ¼, ¼) and 0.01 eV of Gaussian smearing. The meta-GGA r²SCAN and the screened hybrid HSE06 each relaxed all the atoms, at a fixed lattice. The learned potential PET-MAD, which knows no charge, relaxed 52 starts near this site and proposed 12 forms. Rough neutral single points, and then the relaxed states' orbitals, suggested which charges could be stable with the Fermi level between about -1.0 and 4.8 eV on HSE06's scale below. No charge past ±4 was tried, nor past ±2 in a cell that differs from the clean one only by an O atom or an added H. This case is an exception, as its search went on to +5. r²SCAN relaxed the likeliest forms, and some that were built by rule, with the charge +5, +3, +2, +1, 0, −1 or −3. In each charge that it held, it also relaxed any new form among the lowest two that another learned potential found from those forms and 32 or more distortions. That search had two rounds, whose starts and forms are counted together, repeats included. The second had more and other distortions, and handed up to twice as many forms to r²SCAN. There were also starts with the guest bonded to nearby O atoms, as nitrite, sulfite or selenite, and with any H of its own as a proton beside it. In the end, in the model of the images, one Gaussian and its dipole were replaced, unless that gave a lower energy, by three Gaussian charges of either sign, at the defect's centre and 4 Å above and below it, which add up to its own and are fitted to the far atoms' potential. The forms were then ranked again. HSE06 relaxed the lowest of them and further starts, with the charge +5, +4, +3, +2, +1, 0 or −1. Each charge's lowest state was then solved again, in every functional, with a free spin and a search for lower electronic states. A charge counts only if it stays at the defect. Its periodic images are removed by this study's own solution of Komsa and Pasquarello's model, with a Gaussian charge and a fitted dipole between layers of calculated permittivity, lined up at the far atoms. As a check, HSE06 relaxed each state again in a cell of twice the area, without that search. A layer's band edges are calculated apart, in the same functional on a k-mesh, and lined up by the potential at its inner atoms. They are the bulk material's, and lack a thin layer's confinement, though a monolayer's are those of the lone sheet. A crystal's have r²SCAN's shift from spin–orbit coupling, which nothing else has, and a glass's lie in the tails of its bands. No energy has vibrations or temperature.", "known_errors": "Against 10 measured levels of dangling bonds at Si and SiC under SiO₂, HSE06 was 0.58 eV off on average (28% of the gap). That failed our check, as it did no better between like cases than predicting no change. On Si its +1/0 levels were on average 0.31 eV too low (28%), and its 0/−1 levels 0.13 eV too high (12%). On SiC those of a C adatom over a second-layer C, which may not be the measured centre, were 2.01 eV too high (62%). On the hollow site, which was tried afterwards, its +1/0 level was 0.43 eV too low (13%), and its 0/−1 level 0.92 eV too high (28%). Against 46 measured levels of main-group defects in bulk crystals, placed in the middle of such stacks' channels, HSE06 gave a value for 43, and was 0.13 eV off on average (7% of the gap). That missed our marks, but beat predicting no change between like cases. Against 24 measured levels of transition metals placed likewise, HSE06 was 0.18 eV off on average (13% of the gap). That passed our check. Against 9 measured levels in insulators, which are less surely assigned, HSE06 gave a value for 7, and was 0.54 eV off on average (8% of the insulator's calculated gap), mostly too low. That missed our marks, but beat predicting no change between like cases. Against 36 measured valence offsets at insulators, HSE06 was 0.73 eV off on average (36% of their size), mostly too low. That missed our marks, but beat predicting no change between like cases. HSE06's isotropic hyperfine couplings were a median of 22% from 9 measured ones. That missed our marks, but beat predicting no change between like cases. This stack's HSE06 barrier for holes from GaN into amorphous SiO₂, at its (0001) face, is 1.16 eV (53%) under the median of 4 laboratories' measurements, which span 1.4 eV. This stack's HSE06 barrier for holes from GaN into amorphous SiO₂, at its (000-1) face, is 1.60 eV (60%) under the median of 2 laboratories' measurements, which span 1.1 eV. This stack's HSE06 barrier for electrons from GaN into amorphous SiO₂, at its (0001) face, is 0.31 eV (11%) over one laboratory's measurement. This stack's HSE06 barrier for electrons from GaN into amorphous SiO₂, at its (000-1) face, is 1.10 eV (52%) over one laboratory's measurement. A 4×4 k-mesh moved r²SCAN's formation energies of seven defects by up to 0.03 eV (about 1%) in a stack on Si that is 12 Å wide, and a Si vacancy's by 0.18 eV (about 5%) in one of 11 Å. The search for forms had one round unless the method says two, and it can miss a lower one, above all in a glass. After one round, a harder search put some charge over 0.1 eV lower in r²SCAN in 18 of 70 random defects, by 0.55 eV on average (19% of those formation energies) and up to 1.3. After two, a third round did so in 8 of 50 others, by 0.47 eV on average (23% of those formation energies) and up to 1.0. A state with fewer than two unpaired electrons had our DFT code's light search for lower electronic states, and its standard one lowered none of 180 such states. In 139 defects, VASP's r²SCAN levels on the same structures differed by 0.02 eV on average (0.8% of the first layer's HSE06 gap).", "notes": ["In r²SCAN the search found a lower electronic state for charge +3, whose energy is given without a relaxation of its own.", "In HSE06 these atoms have left their sites in the clean stack, by up to 3.8 Å: in charge +5 and +4, N267, Si185 and O238; in charge +3 and +2, Si185 and O238. The energies and levels of such a charge include that rearrangement.", "A cell of twice the area moves HSE06's energy of charge +5 by -0.25 eV and +4 by -0.17 eV, so the values aren't converged to better than that.", "The defect may have further levels in its own layer's wider gap, since a charge whose orbital lies in the bands of GaN can't be kept on it here.", "In charge +5 it lies 1.9 Å into the amorphous SiO₂ from interface 1, the Ga face, (0001), of GaN under SiO₂.", "In charge +4 it lies 1.9 Å into the amorphous SiO₂ from interface 1, the Ga face, (0001), of GaN under SiO₂.", "At a level outside the gap of GaN, one of the two charges would in time give its carrier to those bands. It stays at the defect here, since this thin cell's gap is wider or its own atoms hold it."], "conventions": "Edges, levels and orbitals count from each functional's own valence edge of GaN, where that layer comes nearest to the defect. A formation energy has the Fermi level there, and exchanges atoms with N₂ molecules and O₂ molecules. Atoms keep their numbers in the clean stack. The near atoms' places count from the defect's centre, with z across the layers. Each is at its periodic image nearest that, so a bond may cross the cell's edge. An IAO charge is an atom's charge in our DFT code's intrinsic atomic orbitals. A distortion includes any shift of whole layers against each other, which so small a cell can exaggerate.", "the_site_in_the_clean_stack_in_HSE06": {"atoms": [{"atom": "O153", "bonds_angstrom": ["Si 1.668", "Ga 2.004", "Ga 2.153"], "bond_angles_degrees": [87.6, 108.0, 122.2], "iao_charge": -0.81}]}, "band_edges_eV": {"HSE06": {"GaN": {"valence": 0.0, "conduction": 3.21}, "amorphous SiO₂": {"valence": -1.04, "conduction": 6.43}}, "HISS": {"GaN": {"valence": 0.0, "conduction": 4.06}, "amorphous SiO₂": {"valence": -1.33, "conduction": 7.21}}, "TASK": {"GaN": {"valence": 0.0, "conduction": 3.11}, "amorphous SiO₂": {"valence": -0.92, "conduction": 7.58}}, "r²SCAN": {"GaN": {"valence": 0.0, "conduction": 2.36}, "amorphous SiO₂": {"valence": -0.76, "conduction": 5.6}}, "G₀W₀ from HSE06, in the bulk crystal, on HSE06's scale, with no like correction to the defect's levels": {"known_error": "G₀W₀'s edges aren't shown to be better than the hybrids'. It has no vertex terms or vibrations, its gap of Si is 1.41 eV, or 26% over the 1.12 measured at room temperature, and a start from r²SCAN made seven crystals' gaps 6 to 15% narrower.", "GaN": {"valence": -0.8, "conduction": 3.11}}}, "lowest held charges as the Fermi level rises through the gap of GaN": {"HSE06": ["+2", "+1", "0", "−1"], "HISS": ["+2", "+1", "0", "−1"], "TASK": ["+2", "0", "−1"], "r²SCAN": ["+1", "0", "−1"]}, "charge_transition_levels": [{"charges": "+5/+4", "eV": {"HSE06": -1.55, "HISS": -1.34, "TASK": -1.98}, "against GaN": {"under the valence edge": ["HSE06", "HISS", "TASK"]}, "in_HSE06": {"both_charges_can_be_the_lowest": true, "mass_weighted_distortion_angstrom_root_u": 4.2, "note": "The two charges differ in their bonds, so the distortion and any relaxation energy include that rebonding, which may have a barrier.", "from the edges of GaN, eV": {"over_valence": -1.55, "under_conduction": 4.76}, "from the edges of amorphous SiO₂, eV": {"over_valence": -0.51, "under_conduction": 7.98}, "at the fixed atoms of charge +5": {"vertical_level_eV": 0.23, "relaxation_energy_eV": 1.78}, "eV in a cell of twice the area": -1.47}}, {"charges": "+4/+3", "eV": {"HSE06": -0.69, "HISS": -0.19, "TASK": -1.9}, "against GaN": {"under the valence edge": ["HSE06", "HISS", "TASK"]}, "in_HSE06": {"both_charges_can_be_the_lowest": true, "mass_weighted_distortion_angstrom_root_u": 13.4, "that without the shift of the whole GaN against the rest": 11.3, "note": "The two charges differ in their bonds, so the distortion and any relaxation energy include that rebonding, which may have a barrier.", "from the edges of GaN, eV": {"over_valence": -0.69, "under_conduction": 3.9}, "from the edges of amorphous SiO₂, eV": {"over_valence": 0.35, "under_conduction": 7.12}, "at the fixed atoms of charge +4": {"vertical_level_eV": 1.77, "relaxation_energy_eV": 2.46}, "eV in a cell of twice the area": -0.64}}, {"charges": "+3/+2", "eV": {"HSE06": -0.55, "HISS": -0.23, "TASK": -1.07, "r²SCAN": -1.13}, "against GaN": {"under the valence edge": ["HSE06", "HISS", "TASK", "r²SCAN"]}, "in_HSE06": {"both_charges_can_be_the_lowest": true, "mass_weighted_distortion_angstrom_root_u": 4.1, "note": "The two charges differ in their bonds, so the distortion and any relaxation energy include that rebonding, which may have a barrier.", "from the edges of GaN, eV": {"over_valence": -0.55, "under_conduction": 3.76}, "from the edges of amorphous SiO₂, eV": {"over_valence": 0.49, "under_conduction": 6.99}, "at the fixed atoms of charge +3": {"vertical_level_eV": 1.22, "relaxation_energy_eV": 1.77}, "eV in a cell of twice the area": -0.49}}, {"charges": "+2/+1", "eV": {"HSE06": 0.59, "HISS": 0.87, "TASK": 0.1, "r²SCAN": -0.08}, "against GaN": {"in the gap": ["HSE06", "HISS", "TASK"], "under the valence edge": ["r²SCAN"]}, "in_HSE06": {"both_charges_can_be_the_lowest": true, "mass_weighted_distortion_angstrom_root_u": 21.8, "note": "The two charges differ in their bonds, so the distortion and any relaxation energy include that rebonding, which may have a barrier.", "from the edges of GaN, eV": {"over_valence": 0.59, "under_conduction": 2.63}, "from the edges of amorphous SiO₂, eV": {"over_valence": 1.63, "under_conduction": 5.85}, "at the fixed atoms of charge +2": {"vertical_level_eV": 2.79, "relaxation_energy_eV": 2.21}, "eV in a cell of twice the area": 0.61}}, {"charges": "+1/0", "eV": {"HSE06": 0.77, "HISS": 1.14, "TASK": -0.08, "r²SCAN": 0.07}, "against GaN": {"in the gap": ["HSE06", "HISS", "r²SCAN"], "under the valence edge": ["TASK"]}, "in_HSE06": {"both_charges_can_be_the_lowest": true, "note": "The two charges differ in their bonds, so the distortion and any relaxation energy include that rebonding, which may have a barrier.", "from the edges of GaN, eV": {"over_valence": 0.77, "under_conduction": 2.44}, "from the edges of amorphous SiO₂, eV": {"over_valence": 1.81, "under_conduction": 5.66}, "eV in a cell of twice the area": 0.8}}, {"charges": "0/−1", "eV": {"HSE06": 1.95, "HISS": 2.47, "TASK": 1.43, "r²SCAN": 1.44}, "against GaN": {"in the gap": ["HSE06", "HISS", "TASK", "r²SCAN"]}, "in_HSE06": {"both_charges_can_be_the_lowest": true, "mass_weighted_distortion_angstrom_root_u": 2.7, "from the edges of GaN, eV": {"over_valence": 1.95, "under_conduction": 1.26}, "from the edges of amorphous SiO₂, eV": {"over_valence": 2.99, "under_conduction": 4.48}, "at the fixed atoms of charge 0": {"vertical_level_eV": 3.02, "relaxation_energy_eV": 1.07}, "at the fixed atoms of charge −1": {"vertical_level_eV": 0.93, "relaxation_energy_eV": 1.02}, "eV in a cell of twice the area": 1.94}}], "U = E(q+1) + E(q−1) − 2E(q), in eV, by q": {"+4": {"HSE06": 0.86, "HISS": 1.15, "TASK": 0.07}, "+3": {"HSE06": 0.13, "HISS": -0.04, "TASK": 0.83}, "+2": {"HSE06": 1.14, "HISS": 1.1, "TASK": 1.17, "r²SCAN": 1.05}, "+1": {"HSE06": 0.19, "HISS": 0.27, "TASK": -0.18, "r²SCAN": 0.15}, "0": {"HSE06": 1.18, "HISS": 1.33, "TASK": 1.51, "r²SCAN": 1.37}}, "charge_states": [{"charge": "+5", "formation_energy_eV": {"HSE06": 5.85, "HISS": 4.27}, "in_HSE06": {"net_spin_moment_mu_B": 0, "atoms": [{"atom": "N267", "bonds_angstrom": {"O238": 1.197, "O154": 1.279, "Si185": 2.071}, "bond_angles_degrees": [100.6, 114.4, 144.7], "iao_charge": 0.36}, {"atom": "Ga142", "bonds_angstrom": {"N126": 1.862, "N121": 1.886, "N135": 1.9}, "bond_angles_degrees": [115.3, 117.5, 120.7], "iao_charge": 0.93, "iao_charge_in_the_clean_stack": 0.97}, {"atom": "O154", "bonds_angstrom": {"N267": 1.279, "Si178": 1.866}, "bond_angles_degrees": [125.9], "iao_charge": -0.36, "iao_charge_in_the_clean_stack": -0.88}, {"atom": "Ga145", "bonds_angstrom": {"N130": 1.853, "N127": 1.868, "N129": 1.905}, "bond_angles_degrees": [116.4, 117.2, 119.2], "iao_charge": 1.0, "iao_charge_in_the_clean_stack": 0.95}, {"atom": "O238", "bonds_angstrom": {"N267": 1.197}, "iao_charge": -0.23, "iao_charge_in_the_clean_stack": -0.88}, {"atom": "Ga149", "bonds_angstrom": {"N123": 1.848, "N133": 1.868, "N135": 1.91}, "bond_angles_degrees": [114.5, 117.9, 121.5], "iao_charge": 0.99, "iao_charge_in_the_clean_stack": 0.98}, {"atom": "O152", "bonds_angstrom": {"Si201": 1.597, "Ga148": 1.798}, "bond_angles_degrees": [124.3], "iao_charge": -0.87, "iao_charge_in_the_clean_stack": -0.81}, {"atom": "Si185", "bonds_angstrom": {"O228": 1.555, "O243": 1.559, "O235": 1.655, "N267": 2.071}, "bond_angles_degrees": [98.0, 100.0, 103.5, 105.8, 122.2, 122.4], "iao_charge": 1.8, "iao_charge_in_the_clean_stack": 1.78}], "new_bonds_angstrom": {"O154–N267": 1.28, "Si185–O235": 1.66, "Si185–N267": 2.07, "O238–N267": 1.2}, "broken_bonds_angstrom": {"Ga142–O154": 2.8, "Ga145–O238": 4.46, "Ga149–O152": 3.41, "Si185–O238": 2.58}, "largest_move_of_a_host_atom_angstrom": {"within 5 Å": 3.57, "beyond": 1.03}, "localised_orbitals": [{"eV": -0.66, "spin": "both", "filling": 0.0, "share_on_the_near_atoms": 0.97, "largest_shares": {"N267": 0.44, "O238": 0.29, "O154": 0.16}}], "included_correction_for_periodic_images_eV": 4.12, "near_atoms_angstrom": {"O238": [0.7, -0.7, 0.24], "N267": [1.08, -1.28, 1.22], "N129": [-0.68, 0.86, -2.05], "Ga150": [-1.17, -0.95, -1.85], "Ga136": [1.11, 1.42, -1.85], "Si185": [-0.39, -0.73, 2.57], "O243": [-1.71, -1.18, 1.87], "O228": [0.0, 0.77, 2.72], "N135": [0.21, -2.22, -2.06], "O154": [2.1, -2.02, 1.03], "Ga142": [2.0, -1.66, -1.74], "N121": [2.5, 0.14, -1.96], "Ga145": [-2.04, 2.17, -1.8], "Si204": [-3.26, -1.48, 1.23], "Si189": [-0.04, 2.46, 2.95], "N134": [-2.91, -1.47, -2.16], "N122": [1.5, 3.2, -2.14], "O235": [-0.11, -1.84, 3.77], "Ga149": [-0.25, -4.06, -1.81], "N127": [-3.81, 1.63, -2.05], "Ga148": [0.19, 4.47, -1.53], "N130": [-1.56, 3.92, -2.16], "Si178": [3.37, -2.47, 2.31], "O152": [0.16, 4.82, 0.23], "N126": [3.3, -2.96, -2.05], "Si201": [-1.12, 4.63, 1.17], "N133": [-2.05, -4.54, -2.0], "N123": [1.11, -5.24, -2.19]}}, "change of HSE06's formation energy in a cell of twice the area, eV": -0.25}, {"charge": "+4", "formation_energy_eV": {"HSE06": 4.31, "HISS": 2.94}, "in_HSE06": {"net_spin_moment_mu_B": 1, "atoms": [{"atom": "N267", "bonds_angstrom": {"O238": 1.278, "O154": 1.354, "Si185": 1.862}, "bond_angles_degrees": [109.7, 110.6, 137.2], "iao_charge": 0.11}, {"atom": "O238", "bonds_angstrom": {"N267": 1.278, "Ga142": 2.099}, "bond_angles_degrees": [115.1], "iao_charge": -0.37, "iao_charge_in_the_clean_stack": -0.88}, {"atom": "Ga142", "bonds_angstrom": {"N126": 1.905, "N121": 1.919, "N135": 1.93, "O238": 2.099}, "bond_angles_degrees": [86.1, 87.5, 109.7, 111.3, 118.1, 143.4], "iao_charge": 0.95, "iao_charge_in_the_clean_stack": 0.97}, {"atom": "O154", "bonds_angstrom": {"N267": 1.354, "Si178": 1.744}, "bond_angles_degrees": [120.4], "iao_charge": -0.48, "iao_charge_in_the_clean_stack": -0.88}, {"atom": "Ga145", "bonds_angstrom": {"N130": 1.855, "N127": 1.87, "N129": 1.905}, "bond_angles_degrees": [116.3, 117.2, 118.8], "iao_charge": 1.0, "iao_charge_in_the_clean_stack": 0.95}, {"atom": "Ga149", "bonds_angstrom": {"N123": 1.851, "N133": 1.873, "N135": 1.903}, "bond_angles_degrees": [114.4, 118.0, 120.7], "iao_charge": 0.99, "iao_charge_in_the_clean_stack": 0.98}, {"atom": "O152", "bonds_angstrom": {"Si201": 1.596, "Ga148": 1.793}, "bond_angles_degrees": [124.2], "iao_charge": -0.87, "iao_charge_in_the_clean_stack": -0.81}, {"atom": "Si185", "bonds_angstrom": {"O228": 1.573, "O243": 1.579, "O235": 1.685, "N267": 1.862}, "bond_angles_degrees": [102.6, 102.7, 103.5, 112.0, 116.9, 118.4], "iao_charge": 1.78, "iao_charge_in_the_clean_stack": 1.78}], "new_bonds_angstrom": {"Ga142–O238": 2.1, "O154–N267": 1.35, "Si185–O235": 1.69, "Si185–N267": 1.86, "O238–N267": 1.28}, "broken_bonds_angstrom": {"Ga142–O154": 2.73, "Ga145–O238": 4.6, "Ga149–O152": 3.43, "Si185–O238": 2.59}, "largest_move_of_a_host_atom_angstrom": {"within 5 Å": 3.81, "beyond": 1.06}, "hirshfeld_spins": {"N267": 0.48, "O238": 0.3, "O154": 0.11}, "hyperfine_couplings_MHz": [{"atom": "O238", "isotope": "O-17", "isotropic": -33.8, "principal_values": [-147.3, 20.8, 25.2]}, {"atom": "N267", "isotope": "N-14", "isotropic": 39.7, "principal_values": [5.1, 5.9, 108.1]}, {"atom": "O154", "isotope": "O-17", "isotropic": -17.6, "principal_values": [-55.6, 0.0, 2.8]}, {"atom": "Si178", "isotope": "Si-29", "isotropic": -21.3, "principal_values": [-25.7, -19.2, -18.9]}], "localised_orbitals": [{"eV": 1.07, "spin": "down", "filling": 0.0, "share_on_the_near_atoms": 0.96, "largest_shares": {"N267": 0.46, "O238": 0.27, "O154": 0.1}}], "included_correction_for_periodic_images_eV": 2.6, "near_atoms_angstrom": {"O238": [1.0, -0.7, 0.14], "N267": [1.12, -1.31, 1.25], "N129": [-0.68, 0.86, -2.03], "Ga150": [-1.17, -0.94, -1.78], "Si185": [-0.26, -0.82, 2.4], "Ga136": [1.12, 1.43, -1.8], "O228": [-0.01, 0.72, 2.63], "O243": [-1.68, -1.23, 1.83], "Ga142": [1.94, -1.61, -1.5], "N135": [0.19, -2.21, -2.07], "N121": [2.5, 0.16, -2.0], "O154": [1.99, -2.34, 1.13], "Ga145": [-2.04, 2.18, -1.78], "Si189": [-0.04, 2.38, 2.89], "Si204": [-3.23, -1.49, 1.23], "N134": [-2.91, -1.46, -2.16], "N122": [1.49, 3.21, -2.13], "O235": [-0.06, -1.87, 3.7], "Ga149": [-0.26, -4.03, -1.79], "N127": [-3.81, 1.64, -2.05], "Si178": [3.32, -2.51, 2.25], "Ga148": [0.19, 4.48, -1.53], "N130": [-1.57, 3.93, -2.16], "N126": [3.25, -2.91, -1.98], "O152": [0.16, 4.8, 0.23], "Si201": [-1.12, 4.59, 1.16], "N133": [-2.06, -4.53, -1.99], "N123": [1.1, -5.23, -2.18]}}, "change of HSE06's formation energy in a cell of twice the area, eV": -0.17}, {"charge": "+3", "formation_energy_eV": {"HSE06": 3.62, "HISS": 2.75, "r²SCAN": 5.48}, "in_HSE06": {"net_spin_moment_mu_B": 0, "atoms": [{"atom": "N267", "bonds_angstrom": {"O238": 1.202, "Si185": 1.914}, "bond_angles_degrees": [112.1], "iao_charge": -0.07}, {"atom": "Ga145", "bonds_angstrom": {"N130": 1.855, "N127": 1.87, "N129": 1.903}, "bond_angles_degrees": [116.9, 118.0, 118.8], "iao_charge": 0.98, "iao_charge_in_the_clean_stack": 0.95}, {"atom": "O238", "bonds_angstrom": {"N267": 1.202, "Ga136": 2.245}, "bond_angles_degrees": [116.8], "iao_charge": -0.12, "iao_charge_in_the_clean_stack": -0.88}, {"atom": "Ga149", "bonds_angstrom": {"N123": 1.856, "N133": 1.885, "N135": 1.905}, "bond_angles_degrees": [114.4, 118.4, 119.7], "iao_charge": 0.99, "iao_charge_in_the_clean_stack": 0.98}, {"atom": "O152", "bonds_angstrom": {"Si201": 1.595, "Ga148": 1.798}, "bond_angles_degrees": [126.5], "iao_charge": -0.87, "iao_charge_in_the_clean_stack": -0.81}, {"atom": "Si185", "bonds_angstrom": {"O228": 1.57, "O243": 1.572, "O235": 1.705, "N267": 1.914}, "bond_angles_degrees": [94.2, 99.6, 100.2, 111.1, 125.4, 127.9], "iao_charge": 1.77, "iao_charge_in_the_clean_stack": 1.78}], "new_bonds_angstrom": {"Ga136–O238": 2.24, "Si185–O235": 1.7, "Si185–N267": 1.91, "O238–N267": 1.2}, "broken_bonds_angstrom": {"Ga145–O238": 3.89, "Ga149–O152": 3.31, "Si185–O238": 2.61}, "largest_move_of_a_host_atom_angstrom": {"within 5 Å": 2.92, "beyond": 0.99}, "localised_orbitals": [{"eV": 0.61, "spin": "down", "filling": 0.0, "share_on_the_near_atoms": 0.98, "largest_shares": {"N267": 0.49, "O238": 0.34}}, {"eV": 0.69, "spin": "up", "filling": 0.0, "share_on_the_near_atoms": 0.98, "largest_shares": {"N267": 0.51, "O238": 0.35}}], "included_correction_for_periodic_images_eV": 1.49, "near_atoms_angstrom": {"N267": [0.13, -0.37, 0.66], "O238": [0.76, 0.64, 0.52], "Ga150": [-1.05, -1.02, -1.58], "N129": [-0.65, 0.78, -2.03], "Ga136": [1.15, 1.3, -1.6], "Si185": [-0.54, -0.54, 2.45], "O243": [-1.96, -1.04, 1.98], "N135": [0.3, -2.29, -1.97], "Ga142": [2.11, -1.82, -1.29], "O154": [2.24, -2.08, 0.53], "O228": [-0.22, 0.89, 2.99], "N121": [2.52, 0.01, -1.88], "Ga145": [-2.01, 2.1, -1.79], "N134": [-2.8, -1.51, -2.08], "Si204": [-3.41, -1.48, 1.28], "Si189": [-0.11, 2.56, 3.07], "O235": [-0.16, -1.74, 3.6], "N122": [1.51, 3.08, -2.07], "Ga149": [-0.19, -4.11, -1.73], "N127": [-3.79, 1.57, -2.04], "Ga148": [0.22, 4.4, -1.5], "N130": [-1.54, 3.86, -2.13], "O152": [0.11, 4.82, 0.25], "Si201": [-1.17, 4.65, 1.19], "N133": [-2.0, -4.59, -1.95], "N123": [1.14, -5.33, -2.18]}}, "change of HSE06's formation energy in a cell of twice the area, eV": -0.12, "higher_forms_without_the_electronic_search": {"HSE06": [{"eV_higher": 0.05, "net_spin_moment_mu_B": 2, "new_bonds_angstrom": {"Ga136–O238": 2.24, "Si185–O235": 1.71, "Si185–N267": 1.8, "O238–N267": 1.22}, "broken_bonds_angstrom": {"Ga145–O238": 4.11, "Ga149–O152": 3.25, "Si185–O238": 2.72}}]}}, {"charge": "+2", "formation_energy_eV": {"HSE06": 3.07, "HISS": 2.52, "r²SCAN": 4.35}, "in_HSE06": {"net_spin_moment_mu_B": 1, "atoms": [{"atom": "N267", "bonds_angstrom": {"O238": 1.309, "Si185": 1.799, "Ga150": 2.129}, "bond_angles_degrees": [110.5, 111.7, 135.3], "iao_charge": -0.32}, {"atom": "O238", "bonds_angstrom": {"N267": 1.309, "Ga136": 1.998}, "bond_angles_degrees": [119.3], "iao_charge": -0.32, "iao_charge_in_the_clean_stack": -0.88}, {"atom": "Ga145", "bonds_angstrom": {"N130": 1.86, "N127": 1.877, "N129": 1.887}, "bond_angles_degrees": [117.4, 117.7, 118.2], "iao_charge": 0.98, "iao_charge_in_the_clean_stack": 0.95}, {"atom": "Ga149", "bonds_angstrom": {"N123": 1.863, "N133": 1.891, "N135": 1.901}, "bond_angles_degrees": [115.3, 118.2, 118.6], "iao_charge": 0.98, "iao_charge_in_the_clean_stack": 0.98}, {"atom": "O152", "bonds_angstrom": {"Si201": 1.595, "Ga148": 1.8}, "bond_angles_degrees": [126.5], "iao_charge": -0.87, "iao_charge_in_the_clean_stack": -0.81}, {"atom": "Si185", "bonds_angstrom": {"O228": 1.581, "O243": 1.588, "O235": 1.77, "N267": 1.799}, "bond_angles_degrees": [91.4, 100.8, 104.2, 104.8, 125.7, 132.9], "iao_charge": 1.77, "iao_charge_in_the_clean_stack": 1.78}], "new_bonds_angstrom": {"Ga136–O238": 2.0, "Ga150–N267": 2.13, "Si185–O235": 1.77, "Si185–N267": 1.8, "O238–N267": 1.31}, "broken_bonds_angstrom": {"Ga145–O238": 3.78, "Ga149–O152": 3.27, "Si185–O238": 2.57}, "largest_move_of_a_host_atom_angstrom": {"within 5 Å": 2.91, "beyond": 0.95}, "hirshfeld_spins": {"N267": 0.5, "O238": 0.39}, "hyperfine_couplings_MHz": [{"atom": "O238", "isotope": "O-17", "isotropic": -42.5, "principal_values": [-184.9, 26.7, 30.7]}, {"atom": "N267", "isotope": "N-14", "isotropic": 28.5, "principal_values": [-1.8, -0.2, 87.7]}, {"atom": "Ga150", "isotope": "Ga-69", "isotropic": -57.7, "principal_values": [-63.3, -55.5, -54.3]}, {"atom": "Si185", "isotope": "Si-29", "isotropic": 26.6, "principal_values": [20.8, 28.9, 29.9]}], "localised_orbitals": [{"eV": -1.33, "spin": "up", "filling": 1.0, "share_on_the_near_atoms": 0.63, "largest_shares": {"N267": 0.3, "O238": 0.22}}, {"eV": 2.22, "spin": "down", "filling": 0.0, "share_on_the_near_atoms": 0.97, "largest_shares": {"N267": 0.46, "O238": 0.35}}], "included_correction_for_periodic_images_eV": 0.67, "near_atoms_angstrom": {"N267": [-0.14, -0.39, 0.51], "O238": [0.73, 0.57, 0.36], "Ga150": [-1.0, -0.97, -1.35], "Ga136": [1.12, 1.26, -1.47], "N129": [-0.65, 0.78, -2.08], "Si185": [-0.6, -0.56, 2.24], "N135": [0.31, -2.27, -1.95], "O228": [-0.27, 0.86, 2.87], "Ga142": [2.12, -1.82, -1.28], "N121": [2.54, 0.01, -1.9], "O243": [-2.06, -1.19, 2.1], "O154": [2.28, -2.19, 0.49], "Ga145": [-1.98, 2.09, -1.79], "N134": [-2.75, -1.5, -2.02], "O235": [-0.17, -1.72, 3.5], "Si189": [-0.12, 2.5, 3.0], "N122": [1.51, 3.05, -2.03], "Si204": [-3.47, -1.55, 1.31], "Ga149": [-0.17, -4.09, -1.71], "N127": [-3.77, 1.57, -2.02], "Ga148": [0.24, 4.39, -1.48], "N130": [-1.53, 3.86, -2.12], "O152": [0.1, 4.86, 0.25], "Si201": [-1.17, 4.67, 1.19], "N133": [-1.98, -4.58, -1.94], "N123": [1.15, -5.32, -2.17]}}, "change of HSE06's formation energy in a cell of twice the area, eV": -0.05}, {"charge": "+1", "formation_energy_eV": {"HSE06": 3.65, "HISS": 3.4, "r²SCAN": 4.27}, "in_HSE06": {"net_spin_moment_mu_B": 0, "atoms": [{"atom": "N267", "bonds_angstrom": {"N129": 1.643, "Si185": 1.84, "Ga150": 1.918, "Ga136": 1.987}, "bond_angles_degrees": [66.0, 73.3, 111.6, 114.6, 115.8, 131.4], "iao_charge": -0.65}], "new_bonds_angstrom": {"N129–N267": 1.64, "Ga136–N267": 1.99, "Ga150–N267": 1.92, "Si185–N267": 1.84}, "largest_move_of_a_host_atom_angstrom": {"within 5 Å": 0.39, "beyond": 0.1}, "included_correction_for_periodic_images_eV": 0.14, "near_atoms_angstrom": {"N267": [-0.29, 0.24, -0.47], "Si185": [-1.33, 0.7, 0.97], "Ga150": [-1.05, -1.22, -1.45], "Ga136": [1.13, 1.24, -1.45], "N129": [-0.77, 0.84, -1.92], "O228": [-0.36, 1.31, 2.1], "O243": [-2.03, -0.68, 1.45], "O238": [-2.31, 1.78, 0.34], "Ga142": [2.09, -1.86, -1.22], "N121": [2.49, -0.03, -1.87], "N135": [0.31, -2.46, -1.89], "O154": [2.42, -2.07, 0.55], "Ga145": [-2.17, 2.13, -1.44], "N134": [-2.81, -1.54, -2.05], "N122": [1.44, 3.06, -1.94], "Si189": [-0.05, 2.79, 2.72], "Si204": [-3.45, -1.51, 1.22]}}, "change of HSE06's formation energy in a cell of twice the area, eV": -0.03, "higher_forms_without_the_electronic_search": {"r²SCAN": [{"eV_higher": 0.07, "net_spin_moment_mu_B": 0, "new_bonds_angstrom": {"N129–N267": 1.6, "Ga136–N267": 2.15, "Ga150–O241": 2.23, "Ga150–N267": 1.9, "Si185–N267": 1.82}, "broken_bonds_angstrom": {"N129–Ga150": 2.63}}, {"eV_higher": 0.66, "net_spin_moment_mu_B": 0, "new_bonds_angstrom": {"Ga136–N267": 2.2, "Ga150–N267": 2.09, "Si185–N267": 1.73, "O238–N267": 1.67}}, {"eV_higher": 0.88, "net_spin_moment_mu_B": 0, "new_bonds_angstrom": {"Ga136–O238": 1.93, "Ga150–N267": 1.93, "Si185–O235": 1.82, "Si185–N267": 1.68, "Si207–O243": 2.17, "O238–N267": 1.45}, "broken_bonds_angstrom": {"Ga145–O238": 4.06, "Ga149–O152": 3.28, "Si185–O238": 2.63}}]}}, {"charge": "0", "formation_energy_eV": {"HSE06": 4.42, "HISS": 4.54, "r²SCAN": 4.34}, "in_HSE06": {"net_spin_moment_mu_B": 1, "atoms": [{"atom": "N267", "bonds_angstrom": {"Si185": 1.77, "Ga150": 2.017, "Ga136": 2.054}, "bond_angles_degrees": [91.3, 108.6, 126.6], "iao_charge": -0.66}], "new_bonds_angstrom": {"Ga136–N267": 2.05, "Ga150–N267": 2.02, "Si185–N267": 1.77}, "largest_move_of_a_host_atom_angstrom": {"within 5 Å": 0.13, "beyond": 0.08}, "hirshfeld_spins": {"N267": 0.72}, "hyperfine_couplings_MHz": [{"atom": "Ga150", "isotope": "Ga-69", "isotropic": -124.5, "principal_values": [-127.5, -126.3, -119.6]}, {"atom": "N267", "isotope": "N-14", "isotropic": 29.1, "principal_values": [-10.6, -8.1, 105.9]}, {"atom": "Ga114", "isotope": "Ga-69", "isotropic": 46.7, "principal_values": [36.5, 36.8, 66.8]}, {"atom": "Si185", "isotope": "Si-29", "isotropic": 32.0, "principal_values": [30.9, 32.3, 32.7]}], "localised_orbitals": [{"eV": 2.69, "spin": "down", "filling": 0.0, "share_on_the_near_atoms": 0.93, "largest_shares": {"N267": 0.64, "N129": 0.1}}], "included_correction_for_periodic_images_eV": 0.0, "near_atoms_angstrom": {"N267": [0.0, 0.0, 0.0], "Si185": [-1.2, 0.57, 1.17], "Ga150": [-0.96, -1.02, -1.45], "Ga136": [0.99, 1.14, -1.39], "N129": [-0.71, 0.76, -2.22], "O238": [-2.05, 1.62, 0.3], "O243": [-2.05, -0.72, 1.65], "O228": [-0.45, 1.29, 2.4], "Ga142": [2.08, -1.87, -1.24], "N135": [0.3, -2.43, -1.91], "N121": [2.48, -0.03, -1.88], "Ga145": [-2.03, 1.99, -1.48], "O154": [2.41, -2.11, 0.53], "N134": [-2.76, -1.54, -2.03], "N122": [1.44, 3.0, -1.93], "Si204": [-3.45, -1.52, 1.26], "Si189": [-0.08, 2.81, 2.85]}}, "change of HSE06's formation energy in a cell of twice the area, eV": 0.0}, {"charge": "−1", "formation_energy_eV": {"HSE06": 6.38, "HISS": 7.01, "r²SCAN": 5.78}, "in_HSE06": {"net_spin_moment_mu_B": 0, "atoms": [{"atom": "N267", "bonds_angstrom": {"Si185": 1.705, "Ga150": 1.962, "Ga136": 1.967}, "bond_angles_degrees": [89.3, 103.1, 118.5], "iao_charge": -0.98}], "new_bonds_angstrom": {"Ga136–N267": 1.97, "Ga150–N267": 1.96, "Si185–N267": 1.71}, "largest_move_of_a_host_atom_angstrom": {"within 5 Å": 0.16, "beyond": 0.05}, "localised_orbitals": [{"eV": 1.34, "spin": "both", "filling": 1.0, "share_on_the_near_atoms": 0.93, "largest_shares": {"N267": 0.59, "N129": 0.13}}], "included_correction_for_periodic_images_eV": 0.14, "near_atoms_angstrom": {"N267": [0.13, -0.12, 0.03], "Si185": [-1.06, 0.49, 1.09], "Ga136": [0.92, 1.09, -1.3], "Ga150": [-0.93, -0.96, -1.39], "N129": [-0.73, 0.77, -2.29], "O238": [-1.99, 1.58, 0.31], "O243": [-2.01, -0.75, 1.63], "O228": [-0.4, 1.27, 2.37], "Ga142": [2.02, -1.83, -1.19], "N121": [2.47, -0.03, -1.89], "N135": [0.28, -2.44, -1.92], "Ga145": [-2.0, 1.96, -1.46], "O154": [2.52, -2.19, 0.51], "N134": [-2.75, -1.53, -2.02], "N122": [1.42, 2.98, -1.91], "Si204": [-3.41, -1.51, 1.26], "Si189": [-0.07, 2.78, 2.82]}}, "change of HSE06's formation energy in a cell of twice the area, eV": -0.01}], "to_add_to_HSE06's_formation_energies_eV": {"with N from GaN that is in equilibrium with the element Ga": 1.12, "with O from amorphous SiO₂ that is in equilibrium with the element Si": -4.29}, "charges_tried_and_not_held": {"r²SCAN": {"+5": "a hole lay in the stack's own filled states, wholly or in part", "−3": "an electron lay in the stack's own empty states, wholly or in part"}}, "agreement_of_the_functionals": {"formation_energies_of_one_sign": "7 of 7"}, "run_times": ["r²SCAN relaxation in our DFT code, 19 runs (266 atoms): 59 to 748 s each on 16 vCPUs (AMD EPYC, AMD EPYC 9755, Intel Xeon, Intel Xeon 6975P-C).", "search of the defect's forms with the learned potential PET-MAD, 2 runs (266 atoms): 210 to 303 s each on 16 vCPUs (AMD EPYC).", "r²SCAN single point with a search for lower states in our DFT code, 4 runs (266 atoms): 203 to 378 s each on 16 vCPUs (AMD EPYC, AMD EPYC 9755, Intel Xeon).", "r²SCAN rough single points on the proposed forms in our DFT code, 2 runs (266 atoms): 61 to 190 s each on 16 vCPUs (Intel Xeon).", "relaxations with a learned potential, and not DFT, 6 runs (266 atoms): 7 to 14 s each on one shared H100.", "HSE06 relaxation in our DFT code, 4 runs (266 atoms): 371 to 790 s each on 16 vCPUs (AMD EPYC, Intel Xeon).", "HSE06 single point with a search for lower states in our DFT code (266 atoms): 41 s on one H200.", "HSE06 relaxation in our DFT code (266 atoms): 634 s on 32 vCPUs (AMD EPYC).", "HSE06 single point with a search for lower states in our DFT code, 5 runs (266 atoms): 802 to 2,701 s each on 32 vCPUs (AMD EPYC, AMD EPYC 9755, Intel Xeon).", "r²SCAN relaxation in our DFT code, 9 runs (266 atoms): 14 to 35 s each on one H100.", "r²SCAN single point with a search for lower states in our DFT code, 2 runs (266 atoms): 15 to 50 s each on one H100.", "HSE06 relaxation in our DFT code, 10 runs (266 to 532 atoms): 29 to 139 s each on one H100.", "HSE06 single point with a search for lower states in our DFT code, 8 runs (266 atoms): 41 to 114 s each on one H100.", "HISS single point with a search for lower states in our DFT code, 4 runs (266 atoms): 70 to 129 s each on one H100.", "HISS single point with a search for lower states in our DFT code (266 atoms): 93 s on one H200.", "HISS single point with a search for lower states in our DFT code, 3 runs (266 atoms): 757 to 1,029 s each on 32 vCPUs (AMD EPYC).", "TASK single point with a search for lower states in our DFT code, 4 runs (266 atoms): 16 to 31 s each on one H100.", "TASK single point with a search for lower states in our DFT code, 4 runs (266 atoms): 142 to 492 s each on 16 vCPUs (AMD EPYC, Intel Xeon).", "HSE06 relaxation in our DFT code (532 atoms): 36 s on one H200.", "HSE06 relaxation in our DFT code, 3 runs (532 atoms): 1,154 to 5,212 s each on 60 vCPUs (AMD EPYC, Intel Xeon)."]}